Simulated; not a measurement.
{"step": "Cu(hfac)2* → Cu(CF3C(O)CC(CF3)O)(hfac)* + H*", "abbreviations": {"hfac": "hexafluoroacetylacetonate, C5HO2F6"}, "face": "Cu(111)", "about": "Part of a network of reactions for the thermal atomic layer deposition of Cu on itself. The slab was cut from the crystal at rev-vdW-DF2's lattice (a = 3.608 Å), and is 6.2 Å thick, with its lowest 50% of atoms held. In rev-vdW-DF2's tests of this slab with Cl, CO and an adatom, a finer k-mesh than the energies' moved an energy of adsorption by up to 0.02 eV (1.4%), a wider cell (where the site was the same) by 0.03 eV (2.2%), and more held layers by 0.04 eV (3.0%), where the percentages are of those energies' mean size.", "method": "Plane-wave PAW DFT in our DFT code. rev-vdW-DF2 made the structures and vibrations, from starts that learned potentials proposed, and r²SCAN+rVV10, optB88-vdW and RPBE are single points on those structures. optB88-vdW is close kin to rev-vdW-DF2, so their agreement shows little, and RPBE has no dispersion, so it binds large fragments too weakly. A star marks what is adsorbed. Each fragment is alone in its cell on a clean face, where a film that grows is crowded and rough. Energies are electronic, with no zero-point energy unless they say so. The slab is Cu100, with its lowest 50 atoms held, in a cell of 1.41 nm² by 25 Å, with a dipole correction. Its k-mesh is 2×2 shifted for structures and 3×3 shifted for energies, which are extrapolated from a Gaussian smearing of 0.2 eV. Each energy had a search for lower electronic states. rev-vdW-DF2's also tested for a magnet, and the other methods have spin only where it found one. Wavenumbers are with the slab held still, so by the reduced mass the stretch of a bond to one of its atoms is too low, by up to about half where that atom is much the lighter. Reactants and products are each at their lowest found, and apart, from runs that aren't among those timed here. For a metal complex that any cycle doses, a whole silane, H2, O2, O3 and N2O, that is only among the forms in which it lands from the gas. Free molecules and solids were relaxed in rev-vdW-DF2 too, in cells and meshes of their own, and each method has one cutoff for them and the slab. Atoms count as bonded within 1.22 times the sum of their covalent radii plus 0.1 Å, and hollows of different stacking aren't told apart.", "search": "The learned potential PET-MAD began 18 scans and 40 guesses with the bonds half made, and refined the lowest, which it also tried at 24 other places. Another learned potential climbed from 32 copies of the lowest tops. DFT tried 4 of the lowest paths, and a lower one may exist. Moves between sites and conformers are taken to be faster than the step. One calculator jumped between all these structures, which is the likely cause of any warning on its trajectory's energy.", "known_errors": ["Against 15 barriers of small molecules on Ru, Rh, Ir and NiAl, derived from measurements (three are those of functionals that match molecular beams, one of them RPBE), the mean absolute error was 0.41 eV (46% of the mean size) in rev-vdW-DF2, 0.50 (55%) in r²SCAN+rVV10, 0.35 (39%) in optB88-vdW and 0.16 (18%) in RPBE. On average rev-vdW-DF2 put the 7 from the gas 0.56 eV (77%) too low, the 5 splittings on the surface 0.29 eV (31%) too low and the 3 recombinations 0.28 eV (22%) too high. In rev-vdW-DF2, 29 differences between them of over 0.2 eV (0.87 on average) were 58% off, and 86% had the right sign. So rev-vdW-DF2 missed our pass mark (0.2 eV and 25%, with differences under 50% off and 85% right in sign). RPBE met it. Trends between faces are barely tested. No measured case had a halogen, a precursor or a large ligand, or was on Mo or a silicide.", "In all 26 whole reactions that were checked against tabulated enthalpies (of metal halides, carbonyls and RuO₄), all four methods put the way from the gaseous precursor to the film too far uphill, by a mean 1.6 to 1.9 eV a molecule (47% to 57% of the mean size). Their spread doesn't show this error, and how it's shared among the steps is unknown.", "A random 162 steps were searched again on PET-MAD alone, about three times as hard and from another seed. In rev-vdW-DF2 its top was over 0.1 eV lower (about 14% of a typical barrier) in 24, and that much higher in 11. Only 10 of the lower ones were converged saddles that lead to the products, and those were at most 0.5 eV lower.", "As a test of the program alone, VASP made r²SCAN+rVV10 single points on the same structures for 1099 steps of smaller fragments without spin. Its barriers differed from our DFT code's by a mean 0.004 eV (0.6% of their mean size), and by at most 0.03."], "outcome": "The top is a saddle that was converged on DFT's forces, with a negative curvature along its mode. DFT relaxations from its two sides gave the structures before and after it. Those could stop at 0.05 eV/Å, so either may be a shelf and no true minimum.", "top_above_the_reactants_eV": {"rev-vdW-DF2": 1.22, "r²SCAN+rVV10": 1.09, "optB88-vdW": 1.32, "RPBE": 1.64, "range": "0.55 eV, 42% of their mean size (0.23 eV without RPBE)"}, "top_above_the_free_molecule_eV": {"rev-vdW-DF2": -0.44, "r²SCAN+rVV10": -0.99, "optB88-vdW": -0.72, "RPBE": 2.06, "range": "3.05 eV, 290% of their mean size (0.55 eV without RPBE)", "signs": "differ, but only by RPBE's"}, "reaction_energy_eV": {"rev-vdW-DF2": 0.36, "r²SCAN+rVV10": 0.08, "optB88-vdW": 0.46, "RPBE": 0.94, "range": "0.86 eV, 187% of their mean size (0.38 eV without RPBE)", "signs": "agree"}, "rates": {"about": "By transition-state theory, at kT/h over the highest in free energy of the top and the two sides, with no tunnelling, diffusion or count of equivalent paths. Where two fragments meet, a constant is per site, and is to be multiplied by both coverages. The adsorbate's atoms vibrate harmonically on a rigid slab, with imaginary modes and those under 50 cm⁻¹ raised to that, which understates the entropy of what is loosely bound.", "°C": [200, 300, 400], "forward": {"rev-vdW-DF2_zero_point_change_to_the_top_eV": -0.22, "rev-vdW-DF2_prefactor_over_the_top_at_300_°C_per_s": "2.1e+12", "log10_rate_constant_per_s": {"rev-vdW-DF2": [1.7, 3.6, 5.0], "r²SCAN+rVV10": [3.0, 4.7, 5.9], "optB88-vdW": [0.6, 2.7, 4.2], "RPBE": [-2.8, -0.1, 1.8], "range": [5.8, 4.8, 4.1], "range_without_RPBE": [2.4, 2.0, 1.7]}}, "backward": {"rev-vdW-DF2_zero_point_change_to_the_top_eV": -0.07, "rev-vdW-DF2_prefactor_over_the_top_at_300_°C_per_s": "1.3e+13", "log10_rate_constant_per_s": {"rev-vdW-DF2": [4.7, 6.2, 7.3], "r²SCAN+rVV10": [3.0, 4.8, 6.1], "optB88-vdW": [4.7, 6.2, 7.3], "RPBE": [6.3, 7.6, 8.5], "range": [3.3, 2.8, 2.4], "range_without_RPBE": [1.7, 1.4, 1.2]}}, "from_the_gas": {"about": "Of an ideal gas that is trapped at every collision, and then either leaves or takes this step, on 15 sites a nm².", "collisions_per_site_and_s_at_10_Pa": [3700.0, 3400.0, 3100.0], "log10_chance_per_collision": {"rev-vdW-DF2": [0.0, -0.2, -0.5], "r²SCAN+rVV10": [0.0, 0.0, 0.0], "optB88-vdW": [0.0, 0.0, 0.0], "RPBE": [-25.3, -21.7, -19.1], "range": [25.3, 21.7, 19.1], "range_without_RPBE": [0.0, 0.2, 0.5]}}}, "in_rev-vdW-DF2": {"apart": {"Cu(hfac)2*": "Cu to 3 Cu; O to 1 Cu; O to 2 Cu", "Cu(CF3C(O)CC(CF3)O)(hfac)*": "Cu to 3 Cu; O to 1 Cu (×2); C to 1 Cu", "H*": "H to 3 Cu"}, "along_the_path": {"before": {"eV_against_the_top_on_the_structures_mesh": -0.79, "parting_C18–H19_Å": 1.11, "bonded": "Cu to 3 Cu; O to 1 Cu"}, "top": {"eV_against_the_top_on_the_structures_mesh": 0.0, "parting_C18–H19_Å": 1.66, "bonded": "Cu to 3 Cu; O to 1 Cu; O to 2 Cu; C to 1 Cu; H to 1 Cu"}, "after": {"eV_against_the_top_on_the_structures_mesh": -0.27, "parting_C18–H19_Å": 2.44, "bonded": "Cu to 3 Cu; O to 1 Cu; O to 2 Cu; C to 1 Cu; H to 2 Cu"}}, "at_the_top": {"bonds_to_the_slab_Å": {"Cu1–Cu(s)": [2.4, 2.47, 2.56], "O2–Cu(s)": [2.19], "O16–Cu(s)": [2.08, 2.13], "C18–Cu(s)": [2.07], "H19–Cu(s)": [1.77]}, "own_bonds_Å": {"Cu1–O2": 2.12, "O2–C3": 1.28, "C3–C4": 1.39, "C4–C6": 1.41, "Cu1–O7": 2.0, "C6–O7": 1.26, "C6–C8": 1.55, "C8–F9": 1.36, "C8–F10": 1.35, "C8–F11": 1.34, "C3–C12": 1.54, "C12–F13": 1.34, "C12–F14": 1.37, "C12–F15": 1.35, "O16–C17": 1.32, "C17–C18": 1.37, "Cu1–H19": 1.82, "C18–C20": 1.43, "Cu1–O21": 2.07, "C20–O21": 1.25, "C20–C22": 1.55, "C22–F23": 1.36, "C22–F24": 1.35, "C22–F25": 1.34, "C17–C26": 1.53, "C26–F27": 1.36, "C26–F28": 1.35, "C26–F29": 1.35}, "bader_charge_e": -1.24, "bader_charges_e": {"Cu1": 0.62, "O2": -1.12, "C3": 0.79, "C4": -0.03, "C6": 0.87, "O7": -1.1, "C8": 1.75, "F9": -0.63, "F10": -0.63, "F11": -0.62, "C12": 1.74, "F13": -0.62, "F14": -0.63, "F15": -0.63, "O16": -1.11, "C17": 0.7, "C18": -0.24, "C20": 0.9, "O21": -1.08, "C22": 1.77, "F23": -0.63, "F24": -0.63, "F25": -0.62, "C26": 1.75, "F27": -0.62, "F28": -0.62, "F29": -0.62}, "work_function_eV": {"clean": 5.04, "with_it": 5.59}, "d_band_centre_of_the_bonded_atoms_when_clean_eV": -2.45, "largest_move_of_a_slab_atom_Å": 0.17, "wavenumbers_cm-1": "858i 17 17 20 23 34 35 40 43 49 50 58 75 78 83 91 102 115 121 123 128 143 152 169 174 208 234 244 251 252 260 278 297 301 331 353 364 416 437 444 465 469 486 489 500 504 538 550 554 564 571 619 645 689 697 702 714 720 741 756 784 808 831 918 923 1023 1048 1053 1069 1079 1087 1112 1128 1138 1141 1153 1158 1208 1230 1267 1272 1436 1494 1520 1544 1584 3140", "structure_Å": "Cu1 0.00 0.00 1.91; O2 -1.67 -1.27 2.25; C3 -1.66 -2.12 3.20; C4 -0.57 -2.57 3.94; H5 -0.74 -3.35 4.68; C6 0.75 -2.09 3.78; O7 1.16 -1.11 3.12; C8 1.89 -2.88 4.47; F9 2.54 -3.62 3.53; F10 1.44 -3.74 5.42; F11 2.78 -2.06 5.04; C12 -3.04 -2.75 3.51; F13 -3.14 -3.18 4.78; F14 -3.25 -3.83 2.69; F15 -4.04 -1.88 3.27; O16 2.48 4.18 1.67; C17 1.64 3.67 2.54; C18 0.49 3.00 2.19; H19 0.77 1.57 1.41; C20 -0.57 2.56 3.03; O21 -1.00 1.39 3.07; C22 -1.41 3.59 3.82; F23 -2.60 3.77 3.19; F24 -0.81 4.80 3.90; F25 -1.66 3.16 5.07; C26 2.17 3.73 3.97; F27 3.39 3.14 4.04; F28 2.31 5.00 4.39; F29 1.36 3.08 4.85; Cu(s) 0.36 -1.44 -0.06; Cu(s) -1.03 0.81 -0.11; Cu(s) 1.57 0.77 0.04; Cu(s) -2.22 -1.42 0.13; Cu(s) 2.92 2.99 0.02; Cu(s) 1.61 5.24 0.04; Cu(s) 0.23 3.00 0.14"}}, "notes": ["Whatever has over nine atoms other than H is in a wider cell than the rest. Each energy is taken against its own cell's clean slab.", "In RPBE the reactant lies above the free molecule at this structure, so that method's rates here mean little."], "run_times": ["a search for a fragment's poses with the learned potential PET-MAD (129 atoms): 4,103 s on 16 vCPUs (Intel Xeon).", "a search for a step's saddles with the learned potential PET-MAD (129 atoms): 2,012 s on 16 vCPUs (AMD EPYC).", "rev-vdW-DF2 search for a saddle and its ends in our DFT code, with the learned potential PET-MAD choosing the steps, 2 runs (129 atoms): 2,239 to 4,552 s each on 16 vCPUs (Intel Xeon).", "rev-vdW-DF2 relaxation of a slab in our DFT code (100 atoms): 52 s on 16 vCPUs (AMD EPYC).", "rev-vdW-DF2 single point on a slab in our DFT code, with a search for lower electronic states, 2 runs (100 atoms): 39 to 812 s each on 16 vCPUs (AMD EPYC, Intel Xeon).", "r²SCAN+rVV10 single point on a slab in our DFT code, with a search for lower electronic states, 2 runs (100 to 129 atoms): 264 to 765 s each on 16 vCPUs (AMD EPYC, Intel Xeon).", "optB88-vdW single point on a slab in our DFT code, with a search for lower electronic states, 2 runs (100 to 129 atoms): 153 to 194 s each on 16 vCPUs (AMD EPYC, Intel Xeon).", "RPBE single point on a slab in our DFT code, with a search for lower electronic states, 2 runs (100 to 129 atoms): 112 to 118 s each on 16 vCPUs (AMD EPYC, Intel Xeon).", "searches for saddles and their ends with a learned potential, and not DFT (129 atoms): 31 s on one shared H100.", "a run of our DFT code that needed more memory (129 atoms): 738 s on 16 vCPUs (AMD EPYC).", "rev-vdW-DF2 single point on a slab in our DFT code, with a search for lower electronic states (129 atoms): 386 s on 32 vCPUs (AMD EPYC).", "rev-vdW-DF2 force constants of an adsorbate by finite differences in our DFT code, 5 runs (129 atoms): 1,070 to 3,351 s each on 16 vCPUs (AMD EPYC, Intel Xeon)."]}